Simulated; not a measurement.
{"formula": "K2MnVCl6", "space_group": "P2_1/c", "property": "relaxed structure and formation energy", "method": {"name": "r²SCAN+U (U = 1.7 eV on Mn and 1 eV on V)", "program": "dft", "known_error": "On oxides and halides with a U in our tests, it missed measured formation enthalpies by 0.03 eV per atom and volumes by 1% on average. Its competing phases and elements may have used any of our builds. Put on one zero, their energies agreed within 0.13 meV per atom in nine of ten, but about one magnetic run in fifty ended in another state."}, "notes": ["A learned potential took the relaxation's first steps, and DFT finished it. No distortion of lower symmetry was looked for, except any that an order of spins or orbitals brings, so the crystal may be unstable against one.", "The hull is built from a list of measured and predicted phases of these elements, in the same method. Most of those were relaxed by a learned potential and then loosely by DFT, which in a few left the potential's cell as it was.", "The energies of the metals with a U, and of O₂, F₂ and Cl₂, each have a shift that is fitted to measured formation enthalpies.", "A label such as Cl1 counts that element's sites, in the structure's order.", "The formation energy is relative to bcc K, Mn's fitted energy, V's fitted energy and Cl₂'s fitted energy.", "Our list of phases has no other structure of this formula, so none was compared.", "In our tests on five chlorides and bromides, the gap in r²SCAN with a U was up to 1.5 eV too narrow.", "r²SCAN+U can choose the wrong magnetic order, or give one to a crystal that really has none."], "caution": "Some of these results are doubtful; see the notes after them.", "values": {"formation_energy_eV_per_atom": -1.881, "energy_above_hull_meV_per_atom": 14, "band_gap_eV": 2.68, "gap_is_direct": true, "least_direct_gap_eV": 2.68, "density_g_per_cm3": 2.7, "volume_Å3_per_atom": 24.4, "magnetic_order": "ferromagnetic", "kind_of_order_is_decided_in_this_method": false, "net_moment_μB_per_formula_unit": 8.0, "dimensions_of_bonding": 3, "is_polar": false, "nearest_neighbours_Å": {"V–Cl": 2.52, "Mn–Cl": 2.54, "K–Cl": 3.13}, "neighbours": {"K": "9 Cl (8 at 3.13 to 3.39 and 1 at 3.85 Å) [1 more Cl at 3.99 Å]", "Mn": "6 Cl (2 at 2.54 and 4 at 2.55 Å) [MnCl₆ octahedron]", "V": "6 Cl at 2.52 Å [VCl₆ octahedron]", "Cl1": "1 V at 2.52 Å, 1 Mn at 2.54 Å (V–Cl–Mn 159°) and 3 K (1 at 3.14, 1 at 3.17 and 1 at 3.85 Å)", "Cl2": "1 V at 2.52 Å, 1 Mn at 2.55 Å (V–Cl–Mn 155°) and 3 K (1 at 3.13, 1 at 3.36 and 1 at 3.39 Å)", "Cl3": "1 V at 2.52 Å, 1 Mn at 2.55 Å (V–Cl–Mn 155°) and 3 K (1 at 3.13, 1 at 3.36 and 1 at 3.38 Å)"}, "lowest_mixture_of_other_formulas": [{"formula": "KMnCl3", "space_group": "Pnma", "share_of_atoms": 0.5, "formation_energy_eV_per_atom": -1.909, "structure_is_from": "the Materials Project"}, {"formula": "KVCl3", "space_group": "Pnma", "share_of_atoms": 0.5, "formation_energy_eV_per_atom": -1.881, "structure_is_by_analogy": true}], "energy_above_that_mixture_meV_per_atom": 14}, "structure": {"cell": {"a": 6.942, "b": 7.072, "c": 12.12, "beta": 124.9}, "sites": [["K", "4e", 0.2644, 0.0528, 0.7501], ["Mn", "2a", 0, 0, 0], ["V", "2d", 0.5, 0, 0.5], ["Cl", "4e", 0.185, 0.0061, 0.2513], ["Cl", "4e", 0.2413, 0.7063, 0.0334], ["Cl", "4e", 0.3285, 0.209, 0.0334]], "relaxed_in": "r²SCAN+U (U = 1.7 eV on Mn and 1 eV on V)", "before_relaxation": {"source": "a calculated one from the Open Quantum Materials Database", "space_group": "P2_1/c", "cell": {"a": 6.941, "b": 6.98, "c": 12.088, "beta": 124.94}, "sites": [["K", "4e", 0.2575, 0.0394, 0.7503], ["Mn", "2a", 0, 0, 0], ["V", "2d", 0.5, 0, 0.5], ["Cl", "4e", 0.1942, 0.005, 0.2521], ["Cl", "4e", 0.2398, 0.7092, 0.0291], ["Cl", "4e", 0.3208, 0.2108, 0.0294]]}}, "notes_on_the_results": {"notes": ["Through its 6 Cl, Mn shares corners with 6 V. Through its 6 Cl, V shares corners with 6 Mn. That count leaves out K.", "The magnetic order is undecided, since the lowest states are too close to rank with confidence.", "The gap depends on the order: in r²SCAN+U and on the same k-points, another state, with opposed spins and no net moment, has a gap that is 0.16 eV wider.", "Occupations of the d shells' natural orbitals, out of 1 for each spin, with U = 1.7 eV on Mn and 1 eV on V: Mn, majority 1.00 × 3, 0.99 × 2 and minority 0.09 × 2, 0.03 × 2, 0.02; V, majority 0.99 × 3, 0.15 × 2 and minority 0.11 × 2, 0.03 × 3.", "The band gap is direct, at Γ. Both edges of the gap belong to the majority spin."]}, "run_times": {"relaxation_and_ground_state": ["The learned potential PET-OMat, first guess at the structure, which DFT may not use (20 atoms): 7 s on 4 vCPUs (Intel Xeon).", "r²SCAN+U single point, 7 runs (20 atoms, spin-polarised): from 18 s (18 k-points, light settings) to 57 s (24 k-points) on 4 vCPUs (Intel Xeon), summing to 3.5 min.", "r²SCAN+U single point, 23 runs (spin-polarised): from 7 s (20 atoms, 18 k-points, light settings) to 2.2 min (40 atoms, 48 k-points) on 16 vCPUs (Intel Xeon), summing to 10 min.", "r²SCAN+U relaxation (20 atoms, 24 k-points, spin-polarised, 5 steps): 22 s on 16 vCPUs (Intel Xeon).", "r²SCAN+U single point with band energies, 3 runs (20 atoms, 96 k-points, spin-polarised): from 33 s (bands at 10 k-points) to 68 s (bands at 69 k-points) on 16 vCPUs (Intel Xeon), summing to 2.4 min.", "Together these used 3.8 vCPU-hours."]}}